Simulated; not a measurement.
{"formula": "InI", "space_group": "Cmcm", "property": "relaxed structure and ground state", "method": {"name": "HSEsol", "program": "dft", "in_general": "The crystal is relaxed with density functional theory in a plane-wave PAW code, using HSEsol, a hybrid of PBEsol with a quarter of exact exchange at short range, with spin. DFT starts from a learned potential's guess (PET-MAD or PET-OMat) where that lies near the starting structure, and from the starting structure too where the guess goes far. A few collinear magnetic orders are tried wherever a moment survives, and the relaxation keeps the starting symmetry unless such an order lowers it. All this is at 0 K, for perfectly ordered crystals, without zero-point energy, spin–orbit coupling, a Hubbard U or long-range dispersion forces. Here r²SCAN relaxes each crystal first and searches its magnetic orders. HSEsol then relaxes it again on a coarser k-mesh, and its energy is corrected to the usual mesh by the change that r²SCAN shows between the two. In HSE06, where we tested it, that leaves an error of about 2 meV per atom in an insulator, and up to 20 in a metal. Where both functionals give a crystal no moments and a gap of over 0.15 eV, and r²SCAN shows that the coarser mesh displaces its structure, that is corrected in the same way.", "caveats": ["Spin–orbit coupling, which is left out, may narrow this gap. In our tests on 207 iodides, pooled over methods from PBE and r²SCAN to hybrids and G₀W₀, it took 0.2 eV off the gap in the median, and up to 0.5.", "HSEsol keeps HSE06's screening length, which HSE06's authors chose partly by its agreement with 13 solids' measured band gaps, and this crystal may have been among them."]}, "structure": {"cell": {"a": 4.765, "b": 12.522, "c": 4.731}, "sites": [["In", "4c", 0, 0.0994, 0.25], ["I", "4c", 0, 0.3542, 0.25]], "relaxed_in": "HSEsol", "starting_structure": "a measured one from the Crystallography Open Database", "before_relaxation": {"space_group": "Cmcm", "cell": {"a": 4.763, "b": 12.781, "c": 4.909}, "sites": [["In", "4c", 0, 0.1014, 0.25], ["I", "4c", 0, 0.3557, 0.25]]}}, "values": {"volume_Å3_per_atom": 35.28, "density_g_per_cm3": 5.69, "formation_energy_eV_per_atom": -0.494, "band_gap_eV": 1.39, "least_direct_gap_eV": 1.49, "magnetic_order": "none"}, "measured": ["Measured at an unlisted temperature: a = 4.763 Å, b = 12.781 Å and c = 4.909 Å (Meyer and Staffel, Zeitschrift für anorganische und allgemeine Chemie 574, 114, 1989; COD 1541230). The relaxed volume is 5.5% smaller. In the measured cell, the relaxed fractional coordinates put every atom within 0.03 Å of its measured place."], "notes_on_the_results": {"notes": ["Relaxed InI: space group Cmcm, 4 atoms in the primitive cell, 35.28 Å³ per atom, 5.69 g/cm³", "Neighbours: In has 5 I (1 at 3.19 and 4 at 3.41 Å) and 2 In at 3.43 Å [2 more I at 3.89 Å]. I has 5 In (1 at 3.19 and 4 at 3.41 Å).", "Formation energy: −0.494 eV per atom, from tetragonal In (space group I4/mmm) and solid I₂ (space group Cmce).", "Magnetism: no moments.", "r²SCAN had relaxed the crystal to 37.83 Å³ per atom.", "Band gap (HSEsol): 1.39 eV, indirect, from a point near k = (0.57, 0, 0) to a point near k = (0, 1, 0.31). The least direct gap is 1.49 eV, at a point near k = (0, 1, 0.31). Spin–orbit coupling, which is left out, may narrow this gap. In our tests on 207 iodides, pooled over methods from PBE and r²SCAN to hybrids and G₀W₀, it took 0.2 eV off the gap in the median, and up to 0.5. On this structure r²SCAN's gap is 1.29 eV, and its least direct gap is 1.38 eV. Here k is in the reciprocal axes of the conventional cell."]}, "run_times": {"this_calculation": ["r²SCAN single point, 5 runs (4 atoms): from 4 s (36 k-points) to 10 s (256 k-points) on 4 vCPUs (Intel Xeon), summing to 33 s.", "r²SCAN relaxation, 4 runs (4 atoms): from 25 s (75 k-points, 10 steps) to 2.6 min (270 k-points, 10 steps) on 4 vCPUs (Intel Xeon), summing to 5.0 min.", "HSEsol relaxation (4 atoms, 36 k-points, 7 steps): 64 s on 16 vCPUs (Intel Xeon).", "HSEsol single point (4 atoms, 36 k-points): 72 s on 16 vCPUs (Intel Xeon).", "r²SCAN single point with band energies, 3 runs (4 atoms, 75 k-points): from 4 s (bands at 22 k-points) to 8 s (bands at 98 k-points) on 4 vCPUs (Intel Xeon), summing to 16 s.", "HSEsol single point with band energies (4 atoms, 162 k-points, bands at 7 k-points): 76 s on 16 vCPUs (Intel Xeon).", "Together these used 80 vCPU-minutes."]}}